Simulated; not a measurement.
{"what": "The passage of one B atom through monolayer 1H-WS₂ with two S vacancies, one in each face and as close as they can be.", "series": ["Non-metal atoms through monolayer 1H-WS₂ with two S vacancies, one in each face and as close as they can be (the atom changes)", "B atoms through openings in monolayer 1H-WS₂ (the opening changes)", "B atoms through sheets with two chalcogen vacancies, one in each face and as close as they can be (the sheet changes)"], "method": "Plane-wave PAW DFT in VASP 6.6.1, with Gaussian smearing of 0.01 eV, and a correction of the energy for the cell's dipole. Structures, and every value that names no other method, are from r²SCAN+rVV10 on Γ alone, at its own lattice constant. Structures, paths and vibrations are on quicker settings (450 eV, coarser grids and softer datasets), and the values under energies are single points at 500 eV. At each minimum and top the next lower total moment was tried too. So was the next higher, if the free guest and the empty sheet have that much, if moments were opposed, or if the gap for turning a spin was under 1.2 eV. Where a low-lying state had two or more unpaired electrons on separate atoms, one start with those opposed was tried as well. The values of HSE06+D3(BJ), rev-vdW-DF2, RPBE+D3(0) are single points at those structures, from r²SCAN+rVV10's lowest spin state and any of another total within 0.4 eV, and not their own minima or saddles. D3 is added by the library dftd3, with no three-body term. Each value under energies includes the change that r²SCAN+rVV10 gave on a shifted 2×2 k-mesh. The periodic cell is neutral, with one guest, and the sheet free-standing, with no substrate or field. Spin is collinear, with no spin–orbit coupling. Energies are static, with no zero-point or thermal terms, except where they say so.", "search": "The learned potential PET-MAD-S 1.6 proposed the structures: it dropped the atom on up to ten spots of each face (or of one, where they're alike) and put it at 16 random places in the sheet, all within 2.4 Å of the defect's middle, and relaxed 1 way through, of which 1 had its minima relaxed in DFT. The minima and tops given here were then relaxed in r²SCAN+rVV10, with every atom free and the cell fixed, by our own optimiser. A hop's images were roughly relaxed across it, each with a spring to its proposed place, and its saddle was then converged with no spring. A saddle's order was tested only in the guest's own vibrations. The atom was also dropped into the widest channel in r²SCAN+rVV10 itself, and straight over the potential's best landing if that lay within the sheet and no other drop had reached it. The path is the lowest over all those hops, which may be joined through copies by symmetry. Hops that looked far lower than the highest weren't climbed. No path was tried on which the atom stays behind in place of one of the sheet's, or carries one away, so a lower route may exist.", "lab_check": "This kind missed its only measured barrier: r²SCAN+rVV10 gives 4.2 eV for H through flat graphene, four times the 1.0 eV that one lab infers for it (Sun et al., arXiv:1912.09220), perhaps of another process. H's binding to graphene is within 3% of a value inferred from its lifetime on graphite, and Si's bond in graphene's vacancy within 4% of its imaged length. Six of seven observed sites or moments are right. The exception is H on h-BN, which is seen on B in a thin film, and here rests unbonded. Nothing is checked for the chalcogenides, or for a barrier at a defect.", "known_errors": "The search can miss a lower path or minimum. Two random cases that were searched again, harder and from another seed, gave the same within 1 meV, which is too few to say how often. The cell's size is still untested for atoms. The other functionals are at the main one's lattice constant, so part of their spread is strain. In graphene and h-BN, RPBE gains about 0.8 eV for each Å by which the sheet's bonds lengthen in all, which can be most of a low barrier, and rev-vdW-DF2 a third of that. ", "definitions": "A minimum counts if the guest has pulled none of the sheet's atoms from its place and lies within 3.2 Å of the defect's axis, or else only where no other was found. A landing is the lowest such one that an atom dropped from that side relaxed into, which can lie within the sheet, or any lower one on the paths at over 2.1 Å from the middle on that side, if the way from there has the same top. A barrier is the path's top over that landing, so it leaves out the energy to get away again afterwards. The binding energy is the free atom's and the empty sheet's, less that of the deepest minimum that counts, which needn't lie on the path. A height is over the sheet's middle plane, as that lies about the atom.", "empty_sheet": {"cell": "W27S52", "lattice_constant_A": 3.175, "faces_are_alike": true, "widest_straight_channel_radius_to_the_nuclei_A": 1.74, "cell_moment_muB": 0, "gap_between_the_cells_levels_at_Γ_eV": {"r²SCAN+rVV10": 1.37, "HSE06+D3(BJ)": 1.82}, "about": "It was relaxed from the lowest form that an earlier search, in our DFT code, had found from starts near the plain cut. One whose atoms have hopped to other sites could be lower.", "largest_move_as_the_opening_relaxed_A": 0.2}, "free_atom_moment_muB": {"r²SCAN+rVV10": 1.0, "HSE06+D3(BJ)": 1.0, "rev-vdW-DF2": 1.0, "RPBE+D3(0)": 1.0}, "outcome": "In r²SCAN+rVV10 the top lies 4.7 eV under the free atom, so the barrier and any rate are only those of moving between two bound sites, and not of getting free. In r²SCAN+rVV10 the opening holds the atom 3.4 eV more tightly than the perfect sheet's face does, so getting away costs more than passing.", "energies": {"barrier_from_above_eV": {"r²SCAN+rVV10": 0.74, "HSE06+D3(BJ)": 0.77, "rev-vdW-DF2": 0.8, "RPBE+D3(0)": 0.82}, "binding_energy_eV": {"r²SCAN+rVV10": 5.42, "HSE06+D3(BJ)": 5.72, "rev-vdW-DF2": 5.24, "RPBE+D3(0)": 5.11}, "top_over_the_free_atom_eV": {"r²SCAN+rVV10": -4.68, "HSE06+D3(BJ)": -4.95, "rev-vdW-DF2": -4.44, "RPBE+D3(0)": -4.29}, "deepest_minimum_over_an_adatom_on_the_perfect_sheet_eV": {"r²SCAN+rVV10": -3.36, "HSE06+D3(BJ)": -3.57, "rev-vdW-DF2": -3.2, "RPBE+D3(0)": -3.08}, "top_over_an_adatom_on_the_perfect_sheet_eV": {"r²SCAN+rVV10": -2.62, "HSE06+D3(BJ)": -2.8, "rev-vdW-DF2": -2.4, "RPBE+D3(0)": -2.26}}, "agreement": {"barrier_from_above": "The 4 functionals span 0.080 eV (11% of r²SCAN+rVV10's value), and agree on the sign.", "binding_energy": "The 4 functionals span 0.61 eV (11% of r²SCAN+rVV10's value), and agree on the sign.", "top_over_the_free_atom": "The 4 functionals span 0.66 eV (14% of r²SCAN+rVV10's value), and agree on the sign."}, "the_guest's_vibrations_per_cm": {"about": "Harmonic, and negative where imaginary. The sheet is held still, so the top's lowest, which is taken as the one along the path, can be real. Those under about 100, or 200 for H, are within the noise.", "at_the_landing_from_above": [497, 540, 723], "at_the_top": [-358, 779, 862]}, "what_zero_point_energy_would_add_to_the_barrier_eV": -0.01, "rates": {"about": "Passages a second of an atom at the upper landing, by harmonic transition-state theory with no tunnelling: the prefactor times exp(−barrier/kT). The prefactor has only the guest's own vibrations and zero-point energy, with the sheet held still and soft or imaginary modes taken as at least 50 cm⁻¹, so it's rough, by a factor of ten or more. It leaves out getting away on the far side, and the atom's leaving, pairing or etching the sheet by easier ways.", "at_25_C": {"log10_of_the_prefactor_per_s": 12.8, "log10_of_the_rate_per_s": {"r²SCAN+rVV10": 0.3, "HSE06+D3(BJ)": -0.2, "rev-vdW-DF2": -0.7, "RPBE+D3(0)": -1.0}, "spread_in_decades": 1.4}, "at_400_C": {"log10_of_the_prefactor_per_s": 12.9, "log10_of_the_rate_per_s": {"r²SCAN+rVV10": 7.4, "HSE06+D3(BJ)": 7.2, "rev-vdW-DF2": 6.9, "RPBE+D3(0)": 6.8}, "spread_in_decades": 0.6}}, "landing_from_above": {"height_A": 0.88, "nearest_neighbours_A": {"W": [2.02, 2.05, 2.1]}, "moment_in_the_guest's_paw_sphere_muB": 0.07, "guest_bader_charge_e": -0.59, "largest_move_of_a_sheet_atom_A": 0.26, "cell_moment_muB": {"r²SCAN+rVV10": 1.0, "HSE06+D3(BJ)": 1.0, "rev-vdW-DF2": 1.0, "RPBE+D3(0)": 1.0}, "gap_between_the_cells_levels_at_Γ_eV": {"r²SCAN+rVV10": 0.4, "HSE06+D3(BJ)": 0.75}}, "top_of_the_path": {"height_A": -0.01, "nearest_neighbours_A": {"W": [1.98, 1.98, 2.01]}, "moment_in_the_guest's_paw_sphere_muB": 0.04, "guest_bader_charge_e": -0.69, "largest_move_of_a_sheet_atom_A": 0.39, "sheet_bonds_opened": ["W–W from 2.83 to 3.36 Å", "W–W from 2.83 to 3.41 Å", "W–W from 2.83 to 3.56 Å"], "cell_moment_muB": {"r²SCAN+rVV10": 1.0, "HSE06+D3(BJ)": 1.0, "rev-vdW-DF2": 1.0, "RPBE+D3(0)": 1.0}, "gap_between_the_cells_levels_at_Γ_eV": {"r²SCAN+rVV10": 0.34, "HSE06+D3(BJ)": 0.73}, "energy_of_deforming_the_sheet_alone_eV": 2.18}, "path": {"about": "From above to below, in r²SCAN+rVV10 on the quicker settings and the coarser mesh. Energies count from the landing from above, and the images' include the smearing's entropy. Images are only roughly relaxed, on springs, and can lie a few per cent over a saddle. Of two humps in a hop that mirror each other only one was climbed.", "steps": [{"minimum_eV": 0.0, "height_A": 0.88, "nearest_neighbours_A": {"W": [2.02, 2.05, 2.1]}}, {"hop": "climbed", "top_eV": 0.76, "images_height_A": [0.88, 0.45, -0.01, -0.44, -0.88], "images_eV": [0.0, 0.32, 0.76, 0.33, 0.0], "images_cell_moment_muB": [1.0, 1.0, 1.0, 1.0, 1.0]}, {"minimum_eV": 0.0, "height_A": -0.88, "nearest_neighbours_A": {"W": [2.02, 2.05, 2.1]}}], "crosses_this_far_from_the_axis_A": 0.1}, "structures": {"about": "Cartesian positions in Å, from r²SCAN+rVV10, of the guest and then of 24 of the sheet's atoms about its way.", "cell": [[14.286, 8.248, 0.0], [-14.286, 8.248, 0.0], [0.0, 0.0, 17.0]], "empty": ["W 3.12 -1.80 0.00", "W 1.42 0.82 0.00", "S 3.06 0.02 1.55", "S 3.06 0.02 -1.55", "W 4.72 0.92 0.00", "W -1.42 0.82 0.00", "W -3.15 3.63 0.00", "S -1.54 2.64 1.55", "S -1.54 2.64 -1.55", "W 0.00 3.61 0.00", "S 1.54 2.64 1.55", "S 1.54 2.64 -1.55", "W 3.15 3.63 0.00", "W -1.56 -4.54 0.00", "W -3.12 -1.80 0.00", "S -1.51 -2.66 1.55", "S -1.51 -2.66 -1.55", "W 1.56 -4.54 0.00", "W 0.00 -1.64 0.00", "S 1.51 -2.66 1.55", "S 1.51 -2.66 -1.55", "W -4.72 0.92 0.00", "S -3.06 0.02 1.55", "S -3.06 0.02 -1.55"], "landing_from_above": ["B -0.06 -0.08 0.90", "W 3.15 -1.83 0.01", "W 1.57 0.94 0.04", "S 3.13 0.01 1.57", "S 3.11 0.00 -1.54", "W 4.74 0.91 0.00", "W -1.58 0.99 0.04", "W -3.17 3.67 -0.01", "S -1.60 2.75 1.60", "S -1.56 2.75 -1.57", "W -0.01 3.64 0.01", "S 1.58 2.73 1.59", "S 1.56 2.72 -1.56", "W 3.16 3.66 0.00", "W -1.59 -4.58 -0.01", "W -3.15 -1.83 0.02", "S -1.55 -2.76 1.58", "S -1.58 -2.72 -1.56", "W 1.59 -4.59 -0.02", "W 0.03 -1.90 0.02", "S 1.57 -2.77 1.59", "S 1.60 -2.73 -1.58", "W -4.75 0.91 0.00", "S -3.14 0.03 1.58", "S -3.11 0.00 -1.54"], "top_of_the_path": ["B -0.06 -0.05 0.00", "W 3.15 -1.85 0.00", "W 1.67 0.99 0.00", "S 3.15 0.00 1.56", "S 3.15 0.00 -1.56", "W 4.77 0.90 0.00", "W -1.70 1.07 0.00", "W -3.20 3.72 0.00", "S -1.62 2.80 1.60", "S -1.62 2.80 -1.60", "W -0.02 3.66 0.00", "S 1.58 2.75 1.58", "S 1.58 2.75 -1.57", "W 3.17 3.69 0.00", "W -1.60 -4.61 0.00", "W -3.14 -1.82 0.00", "S -1.56 -2.76 1.57", "S -1.56 -2.76 -1.57", "W 1.62 -4.64 0.00", "W 0.06 -2.02 0.00", "S 1.61 -2.81 1.60", "S 1.61 -2.81 -1.60", "W -4.79 0.92 0.00", "S -3.16 0.03 1.57", "S -3.16 0.03 -1.57"]}, "run_times": ["r²SCAN+rVV10 relaxations of the perfect sheet's unit in VASP, at eight lattice constants (3 atoms): 508 s on 32 vCPUs (AMD EPYC).", "r²SCAN+rVV10 relaxation in VASP, with any trials of other spin states, 6 runs (79 to 80 atoms): 313 to 11,346 s each on 32 vCPUs (AMD EPYC).", "a search for resting places and paths, by the learned potential PET-MAD-S 1.6 (80 atoms): 152 s on 8 vCPUs (AMD EPYC).", "r²SCAN+rVV10 relaxation of one image across its path, in VASP, 6 runs (80 atoms): 2,412 to 4,875 s each on 16 vCPUs (AMD EPYC, Intel Xeon).", "r²SCAN+rVV10 search for a saddle in VASP, with the guest's vibrations and any trials of other spin states there, 2 runs (80 atoms): 4,396 to 7,325 s each on 32 vCPUs (AMD EPYC, Intel Xeon).", "single points in VASP, with any trials of other spin states, by r²SCAN+rVV10, rev-vdW-DF2, RPBE+D3(0), 3 runs (79 to 80 atoms): 3,102 to 15,292 s each on 16 vCPUs (AMD EPYC, Intel Xeon).", "single points in VASP, with any trials of other spin states, by r²SCAN+rVV10, HSE06+D3(BJ), 3 runs (79 to 80 atoms): 2,328 to 7,649 s each on 32 vCPUs (AMD EPYC, Intel Xeon).", "single points in VASP, with any trials of other spin states, by r²SCAN+rVV10 (79 atoms): 5,424 s on 16 vCPUs (AMD EPYC).", "the guest's vibrations by finite differences, in r²SCAN+rVV10, in VASP (80 atoms): 4,250 s on 16 vCPUs (AMD EPYC).", "single points in VASP, with any trials of other spin states, by r²SCAN+rVV10, rev-vdW-DF2, RPBE+D3(0) (1 atoms): 650 s on 8 vCPUs (AMD EPYC).", "single points in VASP, with any trials of other spin states, by r²SCAN+rVV10, HSE06+D3(BJ) (1 atoms): 384 s on 8 vCPUs (AMD EPYC).", "single points in VASP, with any trials of other spin states, by r²SCAN+rVV10 (1 atoms): 112 s on 8 vCPUs (AMD EPYC)."]}